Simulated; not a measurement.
{"formula": "Pd7Cu4In", "space_group": "P-1", "property": "Bader charges", "method": {"name": "r²SCAN, with Bader's analysis of the density", "program": "our DFT code", "known_error": "In our tests on over 100 crystals, our DFT code's and VASP's mean charges of an element differed by 0.01 e in the median, and by about 0.3 e at most, in perchlorates, where our DFT code's match a calculation with all the electrons."}, "notes": ["A Bader charge is not an oxidation state: in a salt it's usually smaller, and in an alloy it also counts how the atoms share the space.", "Our own script averages the atoms' charges, and gives any maximum of the density on a bond between two like atoms of a non-metal or metalloid to those atoms.", "Electrons between the atoms, as in an electride, count as an atom's unless the density has a maximum there."], "structure": {"cell": {"a": 4.745, "b": 5.434, "c": 7.185, "alpha": 76.99, "beta": 71.9, "gamma": 88.93}, "sites": [["Pd", "1a", 0, 0, 0], ["Pd", "2i", 0.1708, 0.4161, 0.3428], ["Pd", "2i", 0.3242, 0.8365, 0.6584], ["Pd", "2i", 0.4955, 0.2457, 0.9979], ["Cu", "2i", 0.1676, 0.9167, 0.3324], ["Cu", "2i", 0.3449, 0.3281, 0.6598], ["In", "1c", 0, 0.5, 0]], "relaxed_in": "r²SCAN", "starting_structure": "a calculated one from the Alexandria database"}, "values": {"mean_charges_e": {"Pd": -0.25, "Cu": 0.23, "In": 0.82}, "mean_basin_volumes_Å3": {"Pd": 15.8, "Cu": 11.7, "In": 14.0}}, "ground_state": {"method": "r²SCAN", "program": "our DFT code", "energy_above_hull_meV_per_atom": 49, "magnetic_order": "none"}, "run_times": {"this_property": ["Our DFT code, r²SCAN single point with Bader charges (12 atoms, 540 k-points): 46 s on 16 vCPUs (AMD EPYC)."]}}